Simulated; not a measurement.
{"material": "amorphous Ni₆₂Zr₂₅Si₁₃", "nominal_atomic_percent": {"Ni": 62.0, "Si": 13.0, "Zr": 25.0}, "how_its_cells_were_made": "The learned potential PET-MAD-S 1.6 cooled 6 melts of about 100 atoms (starting temperature 1900 to 2300 K) at 21 to 25 K/ps, with its pressure corrected to DFT's, to 45% of their starting temperature, and then to 300 K in a few ps. VASP, in r²SCAN at one k-point, without spin, then relaxed each glass's atoms and volume at 0 K. So fast a quench leaves more disorder than a real glass has, and the composition may really crystallise or unmix.", "cells": 6, "density": {"method": "The volume that VASP's r²SCAN gave after the learned potential's quench.", "known_error": "Against 31 measured amorphous metals it was 3% high on average, and its root-mean-square error in a change was 9%.", "g_per_cm3": 7.71}, "resistivity": {"method": "Calculated by the Kubo–Greenwood formula, in r²SCAN without spin, by our plane-wave PAW DFT code, at 500 eV on a shifted 3×3×3 mesh. The formula's delta function is broadened to a half-width of 0.1 eV at 1/e of its height. The cells' conductivities are averaged over the axes and then over the cells. The structure is VASP's relaxed one, with no thermal motion, so the temperature enters only by the Fermi function. Spin–orbit coupling, localisation beyond the cell, and a real sample's impurities, voids and surfaces are left out.", "known_error": "It narrowly missed our bar on 93 measured amorphous metals with under 40% of Mn, Fe and Co. It was about 10% low on average, and the root-mean-square error of the logarithm was 26% (32% among films), against 53% for one constant. By a split made afterwards, the 71 that are based on transition metals give 21% against 28%, with 83% of clearly different pairs in the right order, where our bar is 85%. All ten that measure over 300 µΩ cm came out at 0.4 to 0.7 of that. Only one of the 93 held nitrogen, and none was a boride or phosphide of an early transition metal.", "numerical_tests": "In tests on other cells, a 4×4×4 mesh moved seven resistivities by −2 to +7%. In PBEsol, 200 atoms moved three glasses' by about 1%, and raised a better conductor's by 19%. Our own sum on VASP's matrix elements agreed within 3% in three cells, in r²SCAN and PBEsol.", "at_300_k_microohm_cm": 178.0, "its_standard_error_over_the_cells": 4.0, "by_cell_microohm_cm": {"1": 194.0, "2": 177.0, "3": 169.0, "4": 179.0, "5": 185.0, "6": 168.0}, "at_other_broadenings_microohm_cm": {"0.05 eV": 187.0, "0.2 eV": 170.0, "0.4 eV": 168.0}, "notes_on_the_results": {"cautions": ["Among the checked alloys that were calculated at 100 to 200 µΩ cm, one constant did as well as this method (22%), so a small difference from another such alloy may not be real."]}}, "thermal_conductivity": {"method": "The electrons' part is from the same Kubo–Greenwood sums, in r²SCAN without spin, by our plane-wave PAW DFT code. The vibrations' part is by the harmonic theory of Allen and Feldman, in r²SCAN without spin, by our plane-wave PAW DFT code. That relaxed the atoms of cells 1 and 2 again, and found the force constants by perturbation theory, at 500 eV and Γ with the levels smeared by 0.2 eV. They were interpolated to 4×4×4 wavevectors, and the theory's delta function was given a standard deviation of 0.59 meV. The structure is frozen at every temperature. Anharmonicity and the long free paths of sound waves are left out.", "known_error": "It failed our check on 17 totals from laboratories, with a root-mean-square error of the logarithm of 44%, against 42% for a guess from one resistivity for all. Without one paper's three Fe–Sn films, whose values are indirect, those are 27 and 39%. By a split made afterwards, the seven non-magnetic ones, all bulk glasses of Zr or Pd, give 9 and 15%, but are too few to judge by. The electrons' part has the resistivity's error. In five non-magnetic glasses the vibrations' part was 0.4 to 0.8 of what the measured total leaves after the Wiedemann–Franz law. Only room temperature was compared.", "total_at_300_k_w_per_m_k": 4.86, "electrons_part_at_300_k_w_per_m_k": 4.15, "their_lorenz_number_v2_per_k2": 2.47e-08, "vibrations_part_at_300_k_w_per_m_k": 0.71, "total_by_temperature_w_per_m_k": {"100 K": 1.9, "150 K": 2.69, "200 K": 3.42, "250 K": 4.14, "300 K": 4.86, "400 K": 6.3, "500 K": 7.75, "600 K": 9.2}}, "thermopower": {"method": "The same Kubo–Greenwood sums, in r²SCAN without spin, by our plane-wave PAW DFT code.", "known_error": "It isn't converged in the mesh or the broadening, and halving or doubling that flipped its sign in about a third of 270 alloys. In three papers' nine glasses, eight of them based on Ca or Ga, its sign was right, and its root-mean-square error was 4 µV/K, against 6 for guessing zero. It didn't follow their changes with composition.", "at_300_k_microvolt_per_k": 1.0, "its_standard_error_over_the_cells": 1.0, "at_other_broadenings_microvolt_per_k": {"0.05 eV": 3.2, "0.2 eV": 1.4}}, "density_of_states": {"method": "Our sums over the same levels, in r²SCAN without spin, by our plane-wave PAW DFT code, each broadened by exp(−x²/s²) with s = 0.15 eV, and counting both spins.", "known_error": "It wasn't checked against measurements. A measured Sommerfeld coefficient is larger than the bare one, by the electrons' coupling to vibrations and spins.", "at_the_fermi_level_per_ev_and_atom": 0.64, "bare_sommerfeld_coefficient_mj_per_k2_and_mole_of_atoms": 1.5, "by_depth_below_the_fermi_level_per_ev_and_atom": {"0.5 eV": 0.9, "1 eV": 1.61, "1.5 eV": 2.06, "2 eV": 2.03, "2.5 eV": 2.08, "3 eV": 1.92, "3.5 eV": 1.38, "4 eV": 0.83, "4.5 eV": 0.52, "5 eV": 0.38, "5.5 eV": 0.31, "6 eV": 0.26, "6.5 eV": 0.21, "7 eV": 0.1, "7.5 eV": 0.0, "8 eV": 0.0}}, "thermodynamics": {"method": "Our harmonic sums over the modes of cells 1 and 2, in r²SCAN without spin, by our plane-wave PAW DFT code, at constant volume and with no part for electrons or spins.", "known_error": "They weren't checked against measurements. They leave out anharmonicity, expansion, the glass transition and the configurational entropy.", "heat_capacity_j_per_g_k": {"100 K": 0.227, "150 K": 0.298, "200 K": 0.334, "250 K": 0.354, "300 K": 0.366, "400 K": 0.379, "500 K": 0.385, "600 K": 0.389}, "vibrational_entropy_at_300_k_j_per_k_and_mole_of_atoms": 31.1, "zero_point_energy_mev_per_atom": 35.6}, "run_times": ["r²SCAN ground state and Kubo–Greenwood sums in our DFT code, 6 runs (100 atoms): 237 to 325 s each on 16 vCPUs (AMD EPYC, Intel Xeon).", "r²SCAN relaxation, perturbation theory and Allen–Feldman sums in our DFT code, 2 runs (100 atoms): 781 to 821 s each on 16 vCPUs (AMD EPYC)."]}